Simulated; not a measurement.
{"fragment": "H", "formula": "H", "covered_by": "CH3*, 6 in the cell, or 5.9 a nm²", "face": "Ru(0001)", "about": "Part of a network of reactions for the thermal atomic layer deposition of Ru on itself. The slab was cut from the crystal at rev-vdW-DF2's lattice (a = 2.711, c = 4.276 Å), and is 6.4 Å thick, with its lowest 50% of atoms held. In rev-vdW-DF2's tests of this slab with Cl, CO and an adatom, a finer k-mesh than the energies' moved an energy of adsorption by up to 0.01 eV (0.5%), a wider cell (where the site was the same) by 0.01 eV (0.6%), and more held layers by 0.07 eV (3.3%), where the percentages are of those energies' mean size.", "method": "Plane-wave PAW DFT in our DFT code. rev-vdW-DF2 made the structures and vibrations, from starts that learned potentials proposed, and r²SCAN+rVV10, optB88-vdW and RPBE are single points on those structures. optB88-vdW is close kin to rev-vdW-DF2, so their agreement shows little. RPBE has no dispersion, so it binds large fragments too weakly, to the slab and to each other. A star marks what is adsorbed. Energies are electronic, with no zero-point energy unless they say so. PET-MAD ran with D3 dispersion. The slab is Ru64, with its lowest 32 atoms held, in a cell of 1.02 nm² by 22.5 Å, with a dipole correction. Its k-mesh is 2×2 shifted for structures and 3×3 shifted for energies, which are extrapolated from a Gaussian smearing of 0.2 eV. Each energy had a search for lower electronic states. rev-vdW-DF2's also tested for a magnet, and the other methods have spin only where it found one. In a bond or a structure the slab's atoms are marked (s) and the layer's (l), and z is from the slab's highest atom under the layer alone. Atoms count as bonded within 1.22 times the sum of their covalent radii plus 0.1 Å, and hollows of different stacking aren't told apart. Wavenumbers are with the slab held still, so by the reduced mass the stretch of a bond to one of its atoms is too low, by up to about half where that atom is much the lighter. The layer is held still too, so the stretch of a heavy atom's bond to one of its light atoms can be several times too low. The layer's copies are spectators, and whatever the equation names is added to them. Every structure has that same count, which stay whole on the slab but are arranged anew, and its energy is taken against the layer alone, as its own search arranged it, which needn't be the lowest way. What is added can squeeze the spectators into the rest of a small cell, which can cost more than on a wide face at this coverage. Only a metal atom that is added, bare or in a complex, may bond to spectators, and not if one of its ligands is their like. Any other bond to one counts as another species, and so as another step. Whether such a layer would form, or last at a process's temperature, isn't tested here.", "the_layer_alone_in_rev-vdW-DF2": {"copies_by_their_bonds": {"C to 3 Ru": 4, "C to 2 Ru": 2}}, "known_errors": ["Against 9 binding energies of H, O and small molecules on Ru, Rh and Ir, derived from measurements, the mean absolute error was 0.33 eV (29% of the mean size) in rev-vdW-DF2, 0.49 (43%) in r²SCAN+rVV10, 0.33 (29%) in optB88-vdW and 0.29 (25%) in RPBE. In rev-vdW-DF2, all of them were too strong. RPBE's error is mostly that of NH₃ and two alkanes, which it binds too weakly or not at all. In rev-vdW-DF2, 7 differences between them of over 0.2 eV (0.61 on average) were 25% off, and 100% had the right sign. So rev-vdW-DF2 missed our pass mark (0.2 eV and 25%, with differences under 50% off and 85% right in sign). Trends between faces are barely tested. No measured case had a halogen, a precursor or a large ligand, or was on Mo or a compound.", "That check is of clean faces. Among spectators only two values were checked, water's binding among O on Ru and CO's barrier to burning among O on Rh (with 0.44 of a layer, against the measured 0.5), and the mean absolute error was 0.18 eV (20% of the mean size) in rev-vdW-DF2, 0.33 (37%) in r²SCAN+rVV10, 0.18 (21%) in optB88-vdW and 0.27 (30%) in RPBE. These are too few for a pass.", "A lower arrangement may exist. A fragment that is no step's reactant has seldom had such a start.", "Of 161 random states and tops on covered faces, a search twice as long from another seed found one lower by over 0.1 eV for 29 (18%), by 1.12 eV at most, and only a higher one for 25. It found one for 1 of the 2 that had none.", "In 14 random cases with no spin in the narrower cells, VASP's r²SCAN+rVV10 gave the saddles' heights over their two ends within 0.008 eV of this program's on average (1.0% of their mean size), and 0.04 eV at worst."], "search": "The learned potential PET-MAD relaxed 56 starts, and then 32 changes to the lowest. Another learned potential relaxed the lowest again. DFT relaxed 5 of the proposed structures.", "reaction": "0.5 H2(g) → H*", "its_energy_eV": {"covered": {"rev-vdW-DF2": -0.55, "r²SCAN+rVV10": -0.6, "optB88-vdW": -0.55, "RPBE": -0.46, "range": "0.14 eV, 26% of their mean size (0.05 eV without RPBE)", "signs": "agree"}, "clean": {"rev-vdW-DF2": -0.62, "r²SCAN+rVV10": -0.73, "optB88-vdW": -0.56, "RPBE": -0.47}}, "rise_from_the_clean_face_eV": {"rev-vdW-DF2": 0.07, "r²SCAN+rVV10": 0.13, "optB88-vdW": 0.0, "RPBE": 0.01, "range": "0.13 eV, of values near zero (0.13 eV without RPBE)", "signs": "too near zero to tell"}, "in_rev-vdW-DF2": {"bonded": "H to 3 Ru", "bonded_on_the_clean_face": "H to 3 Ru", "bonds_to_the_slab_Å": {"H1–Ru(s)": [1.84, 1.92, 1.94]}, "bader_charge_e": -0.27, "work_function_eV": {"the_layer_alone": 3.84, "with_it": 4.0}, "wavenumbers_cm-1": "700 804 1192", "to_the_nearest_spectators_Å": ["H1–H(l) 2.36", "H1–H(l) 2.53", "H1–H(l) 3.69"], "structure_Å": "H1 0.00 0.00 1.03; Ru(s) 1.29 0.76 -0.04; Ru(s) -1.45 0.76 -0.02; Ru(s) -0.04 -1.62 0.00; H(l) -2.02 0.48 2.17; H(l) -0.08 -2.23 2.22; H(l) -1.97 2.72 2.56"}, "run_times": ["a search for a fragment's layers with the learned potential PET-MAD (120 atoms): 2,572 s on 16 vCPUs (AMD EPYC).", "anneals by molecular dynamics, and relaxations with a learned potential, and not DFT (88 atoms): 100 s on one shared H100.", "relaxations with a learned potential, and not DFT, 2 runs (88 to 89 atoms): 2 s each on one shared H100.", "rev-vdW-DF2 relaxation of a slab in our DFT code, 9 runs (88 to 89 atoms): 51 to 183 s each on 16 vCPUs (AMD EPYC).", "rev-vdW-DF2 single point on a slab in our DFT code, with a search for lower electronic states, 3 runs (88 to 89 atoms): 33 to 303 s each on 16 vCPUs (AMD EPYC).", "a search for a fragment's poses with the learned potential PET-MAD (65 atoms): 41 s on 16 vCPUs (AMD EPYC).", "a search for a fragment's poses among spectators with the learned potential PET-MAD (89 atoms): 224 s on 16 vCPUs (AMD EPYC).", "r²SCAN+rVV10 single point on a slab in our DFT code, with a search for lower electronic states, 2 runs (88 to 89 atoms): 124 to 161 s each on 16 vCPUs (AMD EPYC).", "optB88-vdW single point on a slab in our DFT code, with a search for lower electronic states, 2 runs (88 to 89 atoms): 43 to 62 s each on 16 vCPUs (AMD EPYC).", "RPBE single point on a slab in our DFT code, with a search for lower electronic states, 2 runs (88 to 89 atoms): 44 to 45 s each on 16 vCPUs (AMD EPYC).", "rev-vdW-DF2 force constants of an adsorbate by finite differences in our DFT code (89 atoms): 104 s on 16 vCPUs (AMD EPYC)."]}